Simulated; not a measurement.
{"formula": "RbPdHBr6", "space_group": "P-1", "property": "relaxed structure and formation energy", "method": {"name": "r²SCAN+rVV10", "program": "dft"}, "notes": ["The hull is built from a list of measured and predicted phases of these elements, in the same method. Most of those were relaxed by a learned potential and then loosely by DFT, which in a few left the potential's cell as it was.", "In our tests the cohesive energies of 22 transition metals missed by 0.4 eV per atom on average, and a compound carries its elements' errors in proportion.", "A label such as Br1 counts that element's sites, in the structure's order.", "Our list of phases has no other structure of this formula, so none was compared."], "caution": "Some of these results are doubtful; see the notes after them.", "values": {"formation_energy_eV_per_atom": -0.655, "energy_above_hull_meV_per_atom": 56, "cohesive_energy_eV_per_atom": 2.49, "band_gap_eV": 0.69, "gap_is_direct": false, "least_direct_gap_eV": 0.94, "density_g_per_cm3": 4.22, "volume_Å3_per_atom": 29.36, "magnetic_order": "none", "dimensions_of_bonding": 3, "is_polar": false, "nearest_neighbours_Å": {"H–Br": 1.71, "Pd–Br": 2.48, "Rb–Br": 3.55}, "neighbours": {"Rb": "10 Br at 3.55 to 3.68 Å", "Pd": "6 Br (2 at 2.48, 2 at 2.49 and 2 at 2.50 Å) [PdBr₆ octahedron]", "H": "2 Br at 1.71 Å (180° apart)", "Br1": "1 Pd at 2.50 Å and 2 Rb at 3.55 and 3.68 Å", "Br2": "1 H at 1.71 Å, 1 Pd at 2.48 Å and 1 Rb at 3.64 Å", "Br3": "1 Pd at 2.49 Å and 2 Rb at 3.57 and 3.62 Å"}, "lowest_mixture_of_other_formulas": [{"formula": "Rb2PdBr6", "space_group": "Fm-3m", "share_of_atoms": 0.5, "formation_energy_eV_per_atom": -1.149, "structure_is_from": "the Materials Project"}, {"formula": "HBr", "space_group": "Cmc2_1", "share_of_atoms": 0.222, "formation_energy_eV_per_atom": -0.264, "structure_is_from": "the Materials Project"}, {"formula": "PdBr3", "space_group": "C2/c", "share_of_atoms": 0.222, "formation_energy_eV_per_atom": -0.351, "structure_is_by_analogy": true}, {"formula": "Br2", "share_of_atoms": 0.056}], "energy_above_that_mixture_meV_per_atom": 56}, "structure": {"cell": {"a": 6.298, "b": 6.482, "c": 7.858, "alpha": 105.1, "beta": 107.61, "gamma": 109.35}, "sites": [["Rb", "1a", 0, 0, 0], ["Pd", "1g", 0, 0.5, 0.5], ["H", "1h", 0.5, 0.5, 0.5], ["Br", "2i", 0.0852, 0.5889, 0.2302], ["Br", "2i", 0.2744, 0.2983, 0.5295], ["Br", "2i", 0.3606, 0.8839, 0.7466]], "relaxed_in": "r²SCAN+rVV10", "before_relaxation": {"source": "a calculated one from the Alexandria database", "space_group": "P-1", "cell": {"a": 6.514, "b": 6.997, "c": 7.882, "alpha": 104.83, "beta": 112.95, "gamma": 104.57}, "sites": [["Rb", "1a", 0, 0, 0], ["Pd", "1g", 0, 0.5, 0.5], ["H", "1h", 0.5, 0.5, 0.5], ["Br", "2i", 0.0605, 0.5792, 0.2223], ["Br", "2i", 0.3143, 0.3399, 0.559], ["Br", "2i", 0.3295, 0.8636, 0.7544]]}}, "notes_on_the_results": {"notes": ["DFT reaches this structure both by itself and after a learned potential has taken the relaxation's first steps. No distortion of lower symmetry was looked for, except any that an order of spins or orbitals brings, so the crystal may be unstable against one.", "With a gap as narrow as this crystal's, r²SCAN+rVV10 can put the wrong valley lowest, as it does in Ge.", "The formation energy is relative to bcc Rb, fcc Pd (ferromagnetic in r²SCAN+rVV10, unlike the real metal; the moments lower that metal by about 10 meV per Pd atom), H₂ molecules and solid Br₂.", "No moments survive from a start with parallel spins.", "The band gap is indirect, from a point near k = (0.19, −0.19, 0.48) to the zone-boundary point k = (0.5, −0.5, 0). The least direct gap lies at a point near k = (−0.38, 0.33, 0.01). Here k is in the reciprocal axes of the conventional cell.", "In our tests on compounds of Rh, Ir, Pd, Pt or Au with oxygen or a halogen, so narrow a gap in r²SCAN+rVV10 was typically 45 to 65% narrower than HSE06's, which may itself be too wide."], "on_the_method": {"known_error": "On compounds with a large volume per atom in our tests, it missed measured formation enthalpies by 0.06 eV per atom and volumes by 1.7% on average. Its competing phases and elements may have used any of our builds. Put on one zero, their energies agreed within 0.13 meV per atom in nine of ten, but about one magnetic run in fifty ended in another state."}}, "run_times": {"relaxation_and_ground_state": ["The learned potential PET-MAD, first guess at the structure, which DFT may not use (9 atoms): 13 s on 4 vCPUs (AMD EPYC).", "r²SCAN+rVV10 single point, 2 runs (9 atoms, 36 k-points, spin-polarised): 21 to 23 s each on 4 vCPUs (Intel Xeon).", "r²SCAN+rVV10 single point, 3 runs (9 atoms): from 11 s (175 k-points) to 18 s (6×6×6 k-mesh) on 16 vCPUs (Intel Xeon), summing to 47 s.", "r²SCAN+rVV10 relaxation, 3 runs (9 atoms): from 3 s (36 k-points, 2 steps) to 16 s (72 k-points, 7 steps) on 16 vCPUs, summing to 25 s.", "r²SCAN+rVV10 single point with band energies, 3 runs (9 atoms, 100 k-points): from 8 s (bands at 45 k-points) to 19 s (bands at 294 k-points) on 16 vCPUs (Intel Xeon), summing to 36 s.", "Together these used 33 vCPU-minutes."]}}